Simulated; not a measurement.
{"material": "amorphous Mg₀.₉Ga₀.₁O₁.₀₅ on 4H-SiC", "family": "amorphous insulators on GaN and silicon carbide", "design": {"channel": "4H-SiC", "host": "Mg", "guest": "Ga", "share": 0.1, "nitrogen": 0}, "what": "one cell of amorphous Mg₀.₉Ga₀.₁O₁.₀₅", "formula": "Ga6Mg58O67", "method": "Quenched from the melt with the learned potential PET-MAD, which also gave the vibrations, and relaxed with its cell in r²SCAN (our DFT code). The gap with vibrations is from one snapshot, so its difference from the gap at rest is noisy. A gap is at Γ. It passes over one filled level for every 20 anions, and up to as many empty ones that are spread over fewer than ten atoms. The optical permittivity is from r²SCAN in VASP.", "check_against_measurements": {"summary": "Barriers for holes were compared with 18 photoemission values from three groups, mostly of simple oxides on GaN. A change of insulator within one group's values was 0.63 eV off, against 1.03 eV for predicting no change, but among the metal oxides alone it was hardly better than predicting no change. Barriers for electrons failed the same check (1.6 eV off, no better than no change), and oxynitrides, the interface's own dipole and the other properties are unchecked.", "properties": {"barrier for holes": {"bar": "missed, with an error in a change of 0.63 eV, where 0.5 was allowed and predicting no change gives 1.03", "least_change_taken_as_resolved": "0.65 eV"}}, "failed": {"barrier for electrons": "an error in a change of 1.63 eV, against a bar of 0.50 and 1.60 for predicting no change"}}, "known_limit": "Against 12 measured cases on GaN and SiC, ten of this method's conduction edges were within about 0.8 eV, as often high as low. MgO's was about 3 eV too low, and that of an oxide of Al and Ti 1.5 eV too high. So a change in the barrier for electrons between insulators was no better than predicting none.", "caveats": ["By our own rule, a cell is partly crystallised if its cations' strongest Bragg peak is over half a perfect crystal's. Glassy ones have 0.15 to 0.4 of it, and some lie between.", "The hybrid's gaps of these glasses can miss those of real films by about 2 eV either way. Silica's is 9.9 eV against a measured 8.9 (Afanas'ev and Stesmans, 2000), and MgO's barriers on GaN are 2.3 eV for holes and 0.1 for electrons, against a measured 1.2 and 2.8 (Supardan and colleagues, 2019)."], "quench_ps": 14.7, "partly_crystallised": false, "density_g_cm3": 3.126, "optical_permittivity_zz": 2.927, "gap_ev": {"r2scan": 3.215, "hse06": 4.198, "dielectric_dependent_pbe0": 5.796, "dielectric_dependent_pbe0_with_vibrations": 5.618}, "cations": {"Ga": {"anions_around": 4.167, "median_bond_angstrom": 1.867}, "Mg": {"anions_around": 4.5, "median_bond_angstrom": 2.007}}, "largest_force_left_ev_angstrom": 0.037, "structure_from_learned_potential": {"lattice_angstrom": [[11.551, 0.0, 0.0], [0.0, 11.551, 0.0], [0.0, 0.0, 11.551]], "sites_fractional": [["O", 0.6499, 0.8007, 0.127], ["Mg", 0.7539, 0.5625, 0.9395], ["Mg", 0.8057, 0.9816, 0.5815], ["O", 0.2627, 0.7658, 0.1081], ["Mg", 0.9143, 0.8942, 0.2022], ["O", 0.3678, 0.4907, 0.7145], ["Mg", 0.129, 0.1649, 0.1566], ["O", 0.0894, 0.5561, 0.6826], ["Mg", 0.1808, 0.7228, 0.4722], ["O", 0.6954, 0.3357, 0.6673], ["O", 0.3976, 0.0054, 0.2066], ["Mg", 0.0297, 0.5701, 0.8395], ["O", 0.7561, 0.7335, 0.9134], ["O", 0.753, 0.8434, 0.4501], ["Mg", 0.8187, 0.2593, 0.5671], ["Mg", 0.0723, 0.3962, 0.6291], ["O", 0.1767, 0.507, 0.109], ["O", 0.2761, 0.8834, 0.9087], ["O", 0.7543, 0.2604, 0.1619], ["Mg", 0.2252, 0.2359, 0.4417], ["O", 0.5092, 0.3304, 0.2323], ["Mg", 0.4882, 0.4319, 0.0988], ["O", 0.1528, 0.0002, 0.1317], ["Mg", 0.3092, 0.6018, 0.0563], ["O", 0.8625, 0.0972, 0.4474], ["O", 0.8774, 0.5772, 0.0695], ["Mg", 0.3591, 0.2614, 0.9855], ["Mg", 0.2512, 0.6273, 0.7221], ["Mg", 0.0131, 0.4706, 0.1008], ["O", 0.6232, 0.0302, 0.0613], ["O", 0.5136, 0.801, 0.3109], ["Mg", 0.1117, 0.2071, 0.8643], ["Mg", 0.6893, 0.8871, 0.985], ["Mg", 0.9759, 0.3224, 0.3398], ["Mg", 0.6169, 0.7352, 0.8116], ["Mg", 0.6882, 0.7693, 0.2912], ["O", 0.9097, 0.4832, 0.3056], ["O", 0.4622, 0.6696, 0.9702], ["Mg", 0.4739, 0.6003, 0.6338], ["Mg", 0.0259, 0.7127, 0.6504], ["O", 0.5645, 0.6973, 0.5261], ["Mg", 0.9085, 0.2192, 0.0879], ["Mg", 0.1566, 0.7712, 0.9695], ["Mg", 0.2909, 0.0344, 0.8243], ["O", 0.2743, 0.3948, 0.3621], ["Mg", 0.2065, 0.4425, 0.9413], ["O", 0.8507, 0.4987, 0.8146], ["O", 0.0118, 0.2889, 0.7467], ["O", 0.0963, 0.0553, 0.5409], ["Ga", 0.0139, 0.0588, 0.4054], ["O", 0.6028, 0.574, 0.7643], ["O", 0.0143, 0.6765, 0.481], ["O", 0.8572, 0.7451, 0.2611], ["O", 0.2828, 0.2456, 0.1425], ["Mg", 0.6852, 0.3209, 0.018], ["O", 0.4981, 0.4661, 0.476], ["Ga", 0.4084, 0.7974, 0.8892], ["Mg", 0.5894, 0.2493, 0.767], ["Mg", 0.2026, 0.3797, 0.2104], ["Mg", 0.3279, 0.3233, 0.7126], ["Mg", 0.4032, 0.1815, 0.2494], ["Ga", 0.831, 0.5907, 0.2241], ["Ga", 0.5392, 0.0977, 0.9477], ["O", 0.4659, 0.2445, 0.649], ["O", 0.855, 0.1185, 0.6776], ["Mg", 0.3708, 0.7406, 0.2303], ["Mg", 0.3041, 0.9754, 0.0677], ["O", 0.1813, 0.7967, 0.6362], ["Mg", 0.4264, 0.4532, 0.3192], ["O", 0.7734, 0.5773, 0.5459], ["O", 0.2525, 0.2901, 0.8587], ["Mg", 0.7348, 0.4947, 0.6913], ["Mg", 0.5762, 0.6453, 0.1104], ["O", 0.6921, 0.2821, 0.434], ["O", 0.6412, 0.0187, 0.304], ["O", 0.0351, 0.4274, 0.9354], ["Mg", 0.4624, 0.5285, 0.8622], ["Mg", 0.0209, 0.145, 0.6613], ["Ga", 0.8559, 0.8364, 0.7925], ["Mg", 0.6339, 0.5649, 0.4419], ["O", 0.8502, 0.9523, 0.9052], ["O", 0.091, 0.1841, 0.34], ["O", 0.9519, 0.3637, 0.5109], ["Mg", 0.3102, 0.4626, 0.5189], ["Mg", 0.6968, 0.1162, 0.4231], ["O", 0.3183, 0.6332, 0.5226], ["O", 0.0388, 0.16, 0.0004], ["Mg", 0.9204, 0.5308, 0.4703], ["O", 0.0165, 0.9116, 0.3362], ["Mg", 0.4237, 0.7476, 0.4482], ["O", 0.219, 0.3308, 0.5837], ["O", 0.3601, 0.1356, 0.4139], ["Mg", 0.4403, 0.0899, 0.5646], ["Mg", 0.9171, 0.7969, 0.4165], ["O", 0.5479, 0.8787, 0.878], ["O", 0.1996, 0.6188, 0.8942], ["Mg", 0.586, 0.9136, 0.442], ["O", 0.7105, 0.8421, 0.7063], ["Mg", 0.5776, 0.9695, 0.7233], ["O", 0.0172, 0.8265, 0.0751], ["O", 0.431, 0.5771, 0.1938], ["Mg", 0.9049, 0.7322, 0.9991], ["O", 0.1283, 0.0609, 0.7751], ["O", 0.4043, 0.0021, 0.7083], ["Mg", 0.7278, 0.0918, 0.1771], ["Mg", 0.5709, 0.3284, 0.5448], ["Mg", 0.3358, 0.9698, 0.3636], ["O", 0.882, 0.0447, 0.1396], ["O", 0.6341, 0.4887, 0.0322], ["O", 0.9334, 0.864, 0.6455], ["O", 0.3737, 0.4444, 0.9828], ["O", 0.0278, 0.3191, 0.176], ["O", 0.261, 0.8077, 0.3463], ["O", 0.9822, 0.735, 0.8387], ["Mg", 0.6715, 0.3428, 0.2801], ["Mg", 0.3435, 0.859, 0.6443], ["O", 0.4057, 0.7308, 0.7396], ["Mg", 0.0046, 0.9976, 0.021], ["Mg", 0.1466, 0.8515, 0.2135], ["O", 0.6762, 0.5837, 0.2753], ["Ga", 0.9164, 0.3579, 0.853], ["O", 0.636, 0.096, 0.8189], ["O", 0.5403, 0.2659, 0.9453], ["O", 0.4198, 0.9094, 0.5001], ["Mg", 0.0944, 0.9378, 0.6607], ["Mg", 0.7183, 0.7373, 0.5745], ["O", 0.6232, 0.0362, 0.5584], ["Mg", 0.8056, 0.1067, 0.8375], ["O", 0.8181, 0.2592, 0.9288], ["Mg", 0.5483, 0.9333, 0.1902], ["O", 0.3812, 0.0897, 0.9593]]}, "structure_after_r2scan": {"lattice_angstrom": [[11.422, -0.135, 0.176], [-0.135, 11.392, 0.11], [0.176, 0.11, 11.845]], "sites_fractional": [["O", 0.6468, 0.7928, 0.1197], ["Mg", 0.7655, 0.5579, 0.9478], ["Mg", 0.7995, 0.9687, 0.6057], ["O", 0.2641, 0.7723, 0.1023], ["Mg", 0.8942, 0.8987, 0.215], ["O", 0.3649, 0.4923, 0.7102], ["Mg", 0.1326, 0.1675, 0.1539], ["O", 0.0878, 0.5589, 0.6923], ["Mg", 0.1844, 0.7275, 0.4704], ["O", 0.6956, 0.3364, 0.6628], ["O", 0.3994, 0.0084, 0.204], ["Mg", 0.0329, 0.5764, 0.8494], ["O", 0.7516, 0.729, 0.9174], ["O", 0.7725, 0.861, 0.4784], ["Mg", 0.8202, 0.2619, 0.5634], ["Mg", 0.074, 0.401, 0.6323], ["O", 0.176, 0.5068, 0.1112], ["O", 0.2647, 0.8813, 0.9009], ["O", 0.7517, 0.2688, 0.1578], ["Mg", 0.2363, 0.2417, 0.4395], ["O", 0.5111, 0.333, 0.2301], ["Mg", 0.4797, 0.4282, 0.0965], ["O", 0.1534, 0.0027, 0.1276], ["Mg", 0.3074, 0.6044, 0.0469], ["O", 0.8806, 0.1481, 0.4181], ["O", 0.8728, 0.5749, 0.0823], ["Mg", 0.358, 0.2587, 0.9799], ["Mg", 0.2505, 0.6285, 0.7237], ["Mg", 0.011, 0.4666, 0.1108], ["O", 0.6206, 0.0331, 0.0622], ["O", 0.507, 0.7965, 0.3032], ["Mg", 0.1092, 0.2018, 0.8601], ["Mg", 0.6851, 0.8928, 0.9836], ["Mg", 0.9685, 0.3009, 0.3466], ["Mg", 0.6102, 0.7332, 0.8186], ["Mg", 0.6603, 0.7324, 0.2739], ["O", 0.9232, 0.4804, 0.308], ["O", 0.461, 0.6699, 0.9471], ["Mg", 0.4758, 0.6058, 0.6287], ["Mg", 0.0252, 0.7058, 0.6402], ["O", 0.5761, 0.7006, 0.5117], ["Mg", 0.9089, 0.2209, 0.0867], ["Mg", 0.1456, 0.7695, 0.9706], ["Mg", 0.29, 0.0345, 0.8206], ["O", 0.2819, 0.4018, 0.3612], ["Mg", 0.2027, 0.4376, 0.9467], ["O", 0.8514, 0.5009, 0.8168], ["O", 0.0126, 0.2898, 0.7501], ["O", 0.0825, 0.0446, 0.5402], ["Ga", 0.0191, 0.063, 0.402], ["O", 0.6006, 0.5789, 0.7492], ["O", 0.0181, 0.6776, 0.4777], ["O", 0.8344, 0.7403, 0.277], ["O", 0.2886, 0.254, 0.1392], ["Mg", 0.68, 0.3181, 0.0166], ["O", 0.4979, 0.4659, 0.4791], ["Ga", 0.3983, 0.8012, 0.8768], ["Mg", 0.5872, 0.2481, 0.7646], ["Mg", 0.2039, 0.3818, 0.2171], ["Mg", 0.3243, 0.3221, 0.7099], ["Mg", 0.4038, 0.1853, 0.2455], ["Ga", 0.8336, 0.5828, 0.2357], ["Ga", 0.538, 0.0924, 0.9456], ["O", 0.4635, 0.2414, 0.6508], ["O", 0.8576, 0.1164, 0.6705], ["Mg", 0.3621, 0.7378, 0.2275], ["Mg", 0.3053, 0.9678, 0.0678], ["O", 0.1804, 0.7964, 0.6308], ["Mg", 0.4391, 0.4599, 0.3173], ["O", 0.784, 0.5792, 0.551], ["O", 0.2517, 0.2894, 0.8577], ["Mg", 0.7389, 0.4949, 0.6952], ["Mg", 0.5648, 0.6482, 0.0734], ["O", 0.6897, 0.2891, 0.4304], ["O", 0.6511, 0.0137, 0.306], ["O", 0.0282, 0.4301, 0.9446], ["Mg", 0.4581, 0.5237, 0.8508], ["Mg", 0.0262, 0.1509, 0.654], ["Ga", 0.8589, 0.8277, 0.8114], ["Mg", 0.6469, 0.5534, 0.4546], ["O", 0.8462, 0.9537, 0.909], ["O", 0.1141, 0.1833, 0.3381], ["O", 0.9599, 0.3656, 0.5163], ["Mg", 0.3167, 0.4643, 0.5161], ["Mg", 0.7101, 0.1193, 0.4189], ["O", 0.3208, 0.6369, 0.5194], ["O", 0.0403, 0.1611, 0.9996], ["Mg", 0.928, 0.5271, 0.4673], ["O", 0.0082, 0.9165, 0.334], ["Mg", 0.4303, 0.7465, 0.4432], ["O", 0.219, 0.3295, 0.5825], ["O", 0.3693, 0.1376, 0.4124], ["Mg", 0.447, 0.0876, 0.5602], ["Mg", 0.9145, 0.7945, 0.4174], ["O", 0.5415, 0.8846, 0.8823], ["O", 0.2036, 0.618, 0.8957], ["Mg", 0.6031, 0.9097, 0.4468], ["O", 0.7068, 0.8434, 0.7149], ["Mg", 0.5747, 0.9698, 0.7257], ["O", 0.005, 0.828, 0.0965], ["O", 0.4329, 0.581, 0.1811], ["Mg", 0.8937, 0.7363, 0.0209], ["O", 0.1301, 0.0642, 0.7662], ["O", 0.4036, 0.999, 0.7039], ["Mg", 0.7225, 0.0994, 0.1752], ["Mg", 0.5704, 0.3253, 0.5447], ["Mg", 0.3427, 0.9705, 0.3608], ["O", 0.8763, 0.0475, 0.1413], ["O", 0.6296, 0.4891, 0.0245], ["O", 0.9346, 0.8485, 0.6702], ["O", 0.3726, 0.4447, 0.9782], ["O", 0.0247, 0.3106, 0.1815], ["O", 0.255, 0.8118, 0.3398], ["O", 0.9876, 0.7388, 0.8758], ["Mg", 0.6737, 0.3557, 0.2777], ["Mg", 0.3432, 0.8596, 0.6353], ["O", 0.4061, 0.736, 0.7312], ["Mg", 0.0025, 0.9979, 0.032], ["Mg", 0.1371, 0.8565, 0.2143], ["O", 0.6777, 0.5499, 0.2893], ["Ga", 0.9183, 0.3594, 0.8553], ["O", 0.6374, 0.0955, 0.8172], ["O", 0.5386, 0.2635, 0.9407], ["O", 0.4255, 0.9084, 0.4938], ["Mg", 0.0908, 0.9348, 0.6661], ["Mg", 0.7218, 0.7369, 0.585], ["O", 0.6284, 0.0403, 0.558], ["Mg", 0.8085, 0.1085, 0.8331], ["O", 0.8152, 0.2567, 0.9281], ["Mg", 0.5503, 0.9331, 0.1948], ["O", 0.3777, 0.0847, 0.9549]]}, "run_times": ["r²SCAN and HSE06 on the channel's crystal in our DFT code (8 atoms): 8 s on 16 vCPUs (Intel Xeon).", "melt, quench and vibrations of the glass with PET-MAD, 6 runs (131 atoms): 2,876 to 3,607 s each on 4 vCPUs (AMD EPYC).", "r²SCAN relaxation of the glass in our DFT code, 6 runs (131 atoms): 133 to 671 s each on 16 vCPUs (AMD EPYC, Intel Xeon).", "levels of the glass in our DFT code, once with HSE06 and twice with dielectric-dependent PBE0, 6 runs (131 atoms): 381 to 1,175 s each on 16 vCPUs (AMD EPYC).", "melt and quench of the insulator on the channel with PET-MAD, 10 runs (303 atoms): 1,230 to 1,816 s each on 16 vCPUs (AMD EPYC, Intel Xeon).", "r²SCAN relaxation of the stack in our DFT code, 10 runs (399 atoms): 171 to 606 s each on 16 vCPUs (Intel Xeon)."]}